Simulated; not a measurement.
{"formula": "Ra2LaCu2TaO8", "space_group": "P4/mmm", "property": "band gap", "method": {"name": "HSE06, without phonons or spin–orbit coupling, but for the values that name the coupling", "program": "dft", "known_error": "In our tests on nine magnetic oxides of copper, HSE06's gap was always wider than the measured one, by 1.4 eV on average."}, "notes": ["Whether the gap is direct is judged in the zone of the magnetic cell, which is twice as large as the crystal's primitive cell and folds its bands.", "Excitations within a partly filled d shell can absorb light far below this gap.", "That is with the moments along c, and is only an estimate, since a magnet's band edges may be other states in the two methods.", "The remaining notes are on the crystal's structure and ground state.", "Nearly all the compounds of Ra from which the hull is built are copies of like elements' compounds, so a missing competing phase is likelier than usual.", "r²SCAN can choose the wrong magnetic order, or give one to a crystal that really has none."], "structure": {"cell": {"a": 3.992, "c": 12.382}, "sites": [["Ra", "2g", 0, 0, 0.3061], ["La", "1a", 0, 0, 0], ["Cu", "2h", 0.5, 0.5, 0.1395], ["Ta", "1d", 0.5, 0.5, 0.5], ["O", "2e", 0, 0.5, 0.5], ["O", "2h", 0.5, 0.5, 0.3412], ["O", "4i", 0, 0.5, 0.126]], "relaxed_in": "r²SCAN", "starting_structure": "a guess, made by putting other elements into another crystal's structure, with its cell estimated from like compounds, by learned potentials and a fit to DFT's volumes"}, "values": {"band_gap_eV": 2.53, "gap_type": "indirect", "least_direct_gap_eV": 3.04, "band_gap_with_spin_orbit_eV": 2.52, "sizes_of_the_largest_moments_within_atomic_spheres_μB": {"Cu": 0.68}}, "ground_state": {"method": "r²SCAN", "program": "dft", "energy_above_hull_meV_per_atom": 0, "band_gap_eV": 0.42, "band_gap_with_spin_orbit_eV": 0.41, "magnetic_order": "antiferromagnetic"}, "notes_on_the_results": {"notes": ["The gap with spin–orbit coupling is HSE06's, less the 0.01 eV that the coupling takes from the gap in r²SCAN on this structure."]}, "run_times": {"this_property": ["HSE06 single point with band energies (28 atoms, 9 k-points, bands at 2 k-points, spin-polarised): 30 s on 32 vCPUs (Intel Xeon)."]}}